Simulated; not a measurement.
{"formula": "Ca4ScTe5", "space_group": "I4/mmm", "property": "orbital make-up of the electronic states", "method": {"name": "r²SCAN+rVV10, with Löwdin's projections of the states", "program": "our DFT code", "known_error": "In our tests on 61 crystals, our DFT code and VASP agreed within 0.05 eV on a centre and 1 point on a share nine times in ten, but another choice of orbitals often changes a share by 10 to 60% of itself, and typically moves a centre by 0.1 eV, or by 0.3 for an early metal's d and 0.7 for a metal's p."}, "notes": ["Our DFT code projects the states on free atoms' orbitals, made orthogonal by Löwdin's method, and our own script averages over energy, so counts and shares are approximate.", "A shell's centre is the mean energy of the middle 80% of its filled states, over all its element's atoms, and its marks are the means around their 10% and 90% points. Its count includes its share of the bonds, so a formally empty shell has one too.", "Energies are from the Fermi level, and states are counted down to −17 eV. A shell may have gaps between its marks, so its centre is a mean and needn't be a level. Weight in a distant band can pull a mark far out, and the centre too.", "Densities of states are of both spins, and are converged to about 5%, except beside narrow peaks and in dips. Those at the Fermi level are averaged over about 0.1 eV, so beside a steep edge they take in its tail.", "The rest of the states lies in shells that aren't named, such as most elements' outer s, or in no orbital, as between the atoms. Most metals' empty p shells aren't projected on, so their neighbours' counts and shares take in part of that weight.", "The empty d shell of Ca is projected on for the shares, and not for the counts.", "The d shells of Ca and Sc are wide enough to take in part of the neighbours' states, so their weight in the filled states and at the Fermi level can be too high.", "These states are calculated without spin–orbit coupling, which would split Te 5p."], "values": {"filled_shells": {"Sc 3d": {"electrons_per_atom": 1.8, "centre_eV": -2.54, "lower_mark_eV": null, "upper_mark_eV": -0.1}, "Te 5s": {"electrons_per_atom": 1.8, "centre_eV": -12.21, "lower_mark_eV": -12.6, "upper_mark_eV": -11.9}, "Te 5p": {"electrons_per_atom": 5.3, "centre_eV": -3.78, "lower_mark_eV": -5.1, "upper_mark_eV": -2.9}}, "states_at_the_fermi_level_per_eV_per_atom": 0.26, "mean_states_per_eV_per_atom_in_ranges_from_the_fermi_level": {"−1.5 to 0 eV": 0.067, "−0.3 to 0 eV": 0.22, "0 to 0.3 eV": 0.33, "0 to 1.5 eV": 0.71}, "shares_at_the_fermi_level_percent": {"Sc 3d": 68, "Ca 3d": 21, "Te 5p": 5, "the rest": 6}, "states_at_the_fermi_level_per_eV_per_atom_of_its_element": {"Ca 3d": 0.14, "Sc 3d": 1.78, "Te 5s": 0.001, "Te 5p": 0.028}}, "structure": {"cell": {"a": 4.408, "c": 31.217}, "sites": [["Ca", "4e", 0, 0, 0.1984], ["Ca", "4e", 0, 0, 0.4014], ["Sc", "2a", 0, 0, 0], ["Te", "2b", 0, 0, 0.5], ["Te", "4e", 0, 0, 0.0955], ["Te", "4e", 0, 0, 0.3005]], "relaxed_in": "r²SCAN+rVV10", "starting_structure": "a calculated one from the Alexandria database"}, "ground_state": {"method": "r²SCAN+rVV10", "program": "our DFT code", "energy_above_hull_meV_per_atom": 50, "magnetic_order": "none"}, "notes_on_the_results": {"notes": ["Part of Sc 3d lies far down, among the s bands, which pull its lower mark down to −6.7 eV, so that isn't given as a value.", "Within 1.5 eV of the Fermi level the density of states, per eV and atom and averaged over about 0.1 eV, is highest (1.23) at +0.75 eV. It stays above half of that from +0.38 to +0.93 eV. Unaveraged, it is under 0.002, as in a gap or a very light band, from about −1.92 to −0.92 eV."]}, "run_times": {"this_property": ["Our DFT code, r²SCAN+rVV10 single point with density of states, 2 runs (10 atoms, 8×8×8 k-mesh, 15×15×15 k-mesh for the density of states): 91 s to 2.0 min each on 16 vCPUs (Intel Xeon).", "Of these, the runs added for the analysis of the shells (methods run: r²SCAN+rVV10) used 31 vCPU-minutes.", "Of these, the runs added for the analysis of the Fermi level (methods run: r²SCAN+rVV10) used 24 vCPU-minutes.", "A calculation may also rest on runs that weren't added for it."]}}